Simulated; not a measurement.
{"formula": "CaSn(BO3)2", "space_group": "R-3", "property": "point defect", "of": {"defect": "Ca vacancy"}, "method": {"name": "HSE06 supercell at one k-point, with the atoms held where r²SCAN left them after a search in PBEsol, and corrected for its size", "program": "VASP 6.6.1, with our DFT code for the band gap and the permittivities, and pydefect 0.10.1 for the correction", "known_error": "This sort of defect wasn't checked systematically, but donors' levels deeper than 0.1 eV were 0.3 eV from measured ones on average, and anion vacancies' 0.5 eV; it binds localised holes less deeply than our study in r²SCAN, by up to 2 eV in the widest gaps."}, "notes": ["Charges from +4 to −2 were calculated, in a supercell of 80 atoms whose images lie 9.7 Å apart. There, at one mean-value k-point, away from Γ, VASP relaxed 39 defect structures with PBEsol, and then, with r²SCAN, the best at each charge that the defect held. A relaxation stops, often at its first step in the second functional, once it is predicted to gain under 4 meV more in the first or 8 meV in the second, and that gain is counted. One that runs out of steps may have up to 50 meV left. The size correction (after Kumagai and Oba) uses a static permittivity of 7.6 to 9.0 by axis.", "VASP then ran HSE06 on seven of the defect's structures and on the perfect cell, with the atoms held. Those are the states that were stable in r²SCAN or might become so, and the hybrid hasn't tested any other charge. The valence-band top is the perfect cell's highest level, moved by r²SCAN's step from its k-point to the true top, and the gap of 5.9 eV is HSE06's by our DFT code. These values leave out spin–orbit coupling, which hardly changes the ground state's gap.", "At a charge of 0 or above, the vacancy's holes can bond the anions around it in many ways. So further starting structures brought those anions together, or moved one towards the empty site. The most promising new structures, if any, were also relaxed in r²SCAN, and count where it finds them clearly lower. A still lower one isn't ruled out.", "Only the nearest neighbours are listed, so longer bonds may be left out.", "The remaining notes are on the crystal's structure and ground state.", "The gap in r²SCAN is typically 20 to 30% too narrow, by our tests."], "caution": "Some of these results are doubtful; see the notes after them.", "structure": {"cell": {"a": 4.868, "c": 16.104}, "sites": [["Ca", "3a", 0, 0, 0], ["Sn", "3b", 0, 0, 0.5], ["B", "6c", 0, 0, 0.2396], ["O", "18f", 0.0292, 0.7331, 0.2419]], "relaxed_in": "r²SCAN", "starting_structure": "a measured one from the Crystallography Open Database"}, "values": {"host_band_gap_eV": 5.88, "stable_charges": [3, -1, -2], "further_charges_may_be_stable": true, "transition_levels": [{"charges": "+3/-1", "above_valence_band_eV": 1.19, "below_conduction_band_eV": 4.69}, {"charges": "-1/-2", "above_valence_band_eV": 1.37, "below_conduction_band_eV": 4.51}]}, "ground_state": {"method": "r²SCAN", "program": "our DFT code", "energy_above_hull_meV_per_atom": 0, "magnetic_order": "none"}, "notes_on_the_results": {"notes": ["As the Fermi level rises through the gap, the defect's charge goes from +3 to −1, then −2. (+3/−1) lies 1.19 eV above the valence-band top and 4.69 eV below the conduction-band bottom. It takes more than one electron at once (negative U), and there the charge +2 lies 0.25 eV higher, +1 lies 0.02 eV higher and 0 lies 0.75 eV higher. (−1/−2) lies 1.37 eV above the valence-band top and 4.51 eV below the conduction-band bottom.", "Counting from the valence-band top, the study from r²SCAN's energies, in the same gap, has (+4/+3) at 0.12 eV; (+3/−1) unsettled at 0.99 eV; (−1/−2) at 2.13 eV. That study's energy at a charge of −1 isn't plain r²SCAN's, whose self-interaction tends to spread a carrier. The trapped hole's energy is taken from its orbital, as calculated in the same structure without that carrier. Not all of that study's levels are settled.", "At a charge of −2, its 6 nearest O (at first 2.37 Å away) move about 0.05 Å outwards. At a charge of −1, with one unpaired electron and 67% of the atoms' spin on one O, its 6 nearest O (at first 2.37 Å away) move about 0.1 Å outwards. At a charge of +3, with one unpaired electron and 92% of the atoms' spin on three O, one O atom nearby moves 2.7 Å, into the empty site, and then has 1 O at 1.19 Å.", "At a charge of +4, HSE06 leaves a force of 2.0 eV/Å, net of any in the perfect cell, on an atom of a localised state that misses being stable by 0.49 eV, so that state might gain up to some tenths of an eV by relaxing. With self-interaction taken out, the study in r²SCAN traps a hole 2.13 eV from the valence-band top, at a charge of −1. Methods can differ by half an eV or more on such a carrier, even on one structure.", "HSE06 often makes so wide a gap too narrow, by a few tenths of an eV or, in the widest, by over 2 eV, so levels may lie further from one edge or both than is given, and one just inside the true gap may be missed."]}, "run_times": {"this_property": ["Our DFT code, r²SCAN single point (10 atoms, 98 k-points): 6 s on 4 vCPUs (AMD EPYC).", "Our DFT code, HSE06 single point (10 atoms, 4×4×4 k-mesh): 11 s on 16 vCPUs (AMD EPYC).", "Our DFT code, r²SCAN single point with band energies (10 atoms, 196 k-points, bands at 4 k-points): 8 s on 4 vCPUs (AMD EPYC).", "Our DFT code, r²SCAN DFPT Γ-point phonons, permittivity and Born charges with their ground state (10 atoms, 98 k-points, further k-points of its own for the field's response): 12 s on 16 vCPUs (AMD EPYC).", "pydefect, finite-size charge corrections, 52 runs: 2 to 4 s each on 4 vCPUs, summing to 2.1 min.", "Its runs, timed or not, include those on the perfect crystal, and the semilocal search for the defect's structures."]}}